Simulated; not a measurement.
{"formula": "Ti4Sb2AsP", "space_group": "P-3m1", "property": "Bader charges", "method": {"name": "r²SCAN, with Bader's analysis of the density", "program": "our DFT code", "known_error": "In our tests on over 100 crystals, our DFT code's and VASP's mean charges of an element differed by 0.01 e in the median, and by about 0.3 e at most, in perchlorates, where our DFT code's match a calculation with all the electrons."}, "notes": ["A Bader charge is not an oxidation state: in a salt it's usually smaller, and in an alloy it also counts how the atoms share the space.", "Our own script averages the atoms' charges, and gives any maximum of the density on a bond between two like atoms of a non-metal or metalloid to those atoms.", "Electrons between the atoms, as in an electride, count as an atom's unless the density has a maximum there.", "The values leave out spin–orbit coupling."], "values": {"mean_charges_e": {"Ti": 1.39, "Sb": -1.09, "As": -1.6, "P": -1.76}, "mean_basin_volumes_Å3": {"Ti": 10.7, "Sb": 29.3, "As": 24.3, "P": 22.6}}, "structure": {"cell": {"a": 3.691, "c": 12.591}, "sites": [["Ti", "2d", "1/3", "2/3", 0.109], ["Ti", "2d", "1/3", "2/3", 0.4017], ["Sb", "2d", "1/3", "2/3", 0.7461], ["As", "1a", 0, 0, 0], ["P", "1b", 0, 0, 0.5]], "relaxed_in": "r²SCAN", "starting_structure": "a calculated one from the Open Quantum Materials Database"}, "ground_state": {"method": "r²SCAN", "program": "our DFT code", "energy_above_hull_meV_per_atom": 3, "magnetic_order": "none"}, "run_times": {"this_property": ["Our DFT code, r²SCAN single point with Bader charges (8 atoms, 784 k-points): 26 s on 4 vCPUs (AMD EPYC)."]}}